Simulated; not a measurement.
{"formula": "NaGeAsSe3", "space_group": "P2_1/m", "property": "effective masses", "method": {"name": "r²SCAN+rVV10 without spin–orbit coupling or phonons, as the bare bands' conductivity masses, averaged over each edge's carriers at 300 K", "program": "The DFT code and BoltzTraP2 26.3.1", "known_error": "In our tests against HSE06 with spin–orbit coupling, r²SCAN's mean masses were 8% off for the electrons of 12 semiconductors and 13% off for the holes of nine, which were mostly too light."}, "notes": ["The layers lie in the ab plane.", "A carrier's mass is the harmonic mean over directions.", "The distance to the next band is the least at one k-point, among the states within 0.1 eV of the edge.", "Coordinates of k are in the reciprocal axes of the conventional cell."], "caution": "The crystal's structure or ground state is in some doubt; see the notes after the results.", "structure": {"cell": {"a": 6.975, "b": 3.847, "c": 10.969, "beta": 100.49}, "sites": [["Na", "2e", 0.0417, 0.25, 0.1689], ["Ge", "2e", 0.3852, 0.25, 0.5576], ["As", "2e", 0.5432, 0.25, 0.1512], ["Se", "2e", 0.2609, 0.25, 0.949], ["Se", "2e", 0.6482, 0.25, 0.7465], ["Se", "2e", 0.808, 0.25, 0.3679]], "relaxed_in": "r²SCAN+rVV10", "starting_structure": "a calculated one from the Alexandria database"}, "values": {"electron_mass_mₑ": 0.23, "electron_masses_by_direction_mₑ": {"along b": 0.13, "at 15° from c": 0.21, "at 15° from the normal to the bc plane": 1.1}, "electron_mass_within_layers_mₑ": 0.22, "electron_density_of_states_mass_mₑ": 0.47, "effective_density_of_conduction_states_at_300_K_per_cm3": 8e+18, "conduction_bottom_at": "near k = (0.18, 0, 0.17)", "distance_to_the_next_conduction_band_eV": 0.41, "hole_mass_mₑ": 0.57, "hole_masses_by_direction_mₑ": {"along b": 0.36, "at 6° from the normal to the ab plane": 0.45, "at 6° from a": 4.6}, "hole_mass_within_layers_mₑ": 0.66, "hole_density_of_states_mass_mₑ": 1.5, "effective_density_of_valence_states_at_300_K_per_cm3": 4.6e+19, "valence_top_at": "near k = (0.06, 0.17, 0.43)", "distance_to_the_next_valence_band_eV": 0.34}, "ground_state": {"method": "r²SCAN+rVV10", "program": "dft", "energy_above_hull_meV_per_atom": 96, "magnetic_order": "none"}, "notes_on_the_results": {"notes": ["The remaining notes are on the crystal's structure and ground state.", "At its size, the gap in r²SCAN+rVV10 is typically 20 to 40% too narrow, by our tests, and can be under half the real one."]}, "run_times": {"this_property": ["r²SCAN+rVV10 single point with band energies, 6 runs (12 atoms, 36 k-points): from 9 s (bands at 56 k-points) to 32 s (bands at 320 k-points) on 16 vCPUs (Intel Xeon), summing to 1.8 min.", "r²SCAN+rVV10 single point with band energies (12 atoms, 36 k-points, bands at 2 k-points): 10 s on 4 vCPUs (Intel Xeon).", "BoltzTraP2, band interpolation and Boltzmann transport (12 atoms, 4 bands, 799 irreducible k-points): 39 s on 4 vCPUs (AMD EPYC).", "Together these used 32 vCPU-minutes."]}}